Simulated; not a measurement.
{"formula": "Cd2OSe", "space_group": "I-42d", "property": "surface energy and band edges", "of": {"face": "(1 0 2)", "termination": "Cd, with Cd2O2Se2 at 0.27 Å beneath it as cut"}, "method": {"name": "r²SCAN on a slab, with HSE06 for the band edges that are marked so", "program": "dft", "known_error": "In our tests on ten faces, ionisation energies were on average 0.4 eV off in HSE06 and 0.8 in r²SCAN, and up to 1.1 and 1.7 too low (MgO), and seven faces' affinities 0.3 and 0.4 eV off on average, and up to 0.9 and 1.2; the surface energy is untested."}, "notes": ["The cut breaks 4.5 Cd–O (2.21 Å) and 4.5 Cd–Se (2.65 Å) bonds per nm², for the two new faces together.", "The slab is bare and stoichiometric. A learned potential (PET-OMat) chose its cut and starting positions, from which r²SCAN relaxed it, with its middle held. A reconstruction may have been missed.", "The remaining notes are on the crystal's structure and ground state.", "The gap of an oxide of Zn, Cd, In or tetravalent Sn in r²SCAN is often half the real one."], "values": {"surface_energy_J_per_m2": 0.52, "ionisation_energy_eV": 5.8, "electron_affinity_eV": 5.51, "ionisation_energy_hse06_eV": 6.15, "electron_affinity_hse06_eV": 5.32, "gap_at_face_eV": 0.29, "tensile_surface_stress_averaged_over_directions_N_per_m": 0.0, "outer_atoms_move_out_from_slab_middle_A": {"Cd": -0.45}}, "structure": {"cell": {"a": 5.609, "c": 10.962}, "sites": [["Cd", "8d", 0.1815, 0.25, 0.125], ["O", "4a", 0, 0, 0], ["Se", "4b", 0, 0, 0.5]], "relaxed_in": "r²SCAN", "starting_structure": "a calculated one from the Alexandria database", "slab": {"atoms": 72, "thickness_A": 17.6, "surface_cell": {"a": 5.61, "b": 15.68, "gamma": 90.0}}}, "ground_state": {"method": "r²SCAN", "program": "dft", "energy_above_hull_meV_per_atom": 84, "magnetic_order": "none"}, "run_times": {"this_property": ["The learned potential PET-OMat, first guess at the structure, which DFT may not use (8 atoms): 8 s on 4 vCPUs (Intel Xeon).", "The learned potential PET-OMat, screening and relaxations of candidate slabs, 3 runs (at most 128 atoms): from 37 s (1 face) to 9.0 min (13 faces) on 16 vCPUs, summing to 11 min.", "r²SCAN relaxation in a fixed cell, 2 runs (cell with vacuum): 86 s (24 atoms, 16 k-points, 4 steps) and 4.6 min (48 atoms, 8 k-points, 5 steps) on 4 vCPUs (Intel Xeon).", "r²SCAN relaxation in a fixed cell, 4 runs (cell with vacuum): from 48 s (48 atoms, 8 k-points, 6 steps) to 1.9 min (80 atoms, 8 k-points, 5 steps) on 16 vCPUs (AMD EPYC), summing to 5.1 min.", "r²SCAN single point, 6 runs: from 16 s (8 atoms, 225 k-points) to 60 s (48 atoms, 10 k-points, cell with vacuum) on 4 vCPUs, summing to 3.7 min.", "r²SCAN single point, 6 runs (cell with vacuum): from 22 s (48 atoms, 6 k-points) to 74 s (80 atoms, 15 k-points) on 16 vCPUs (AMD EPYC), summing to 4.4 min.", "r²SCAN single point with band energies, 3 runs (cell with vacuum): from 66 s (40 atoms, 25 k-points, bands at 20 k-points) to 3.5 min (80 atoms, 15 k-points, bands at 18 k-points) on 16 vCPUs (AMD EPYC), summing to 7.5 min.", "r²SCAN single point with band energies (8 atoms, 5×5×5 k-mesh, bands at 1 k-point): 13 s on 4 vCPUs (AMD EPYC).", "HSE06 single point (8 atoms, 5×5×5 k-mesh): 14 s on 16 vCPUs (AMD EPYC).", "HSE06 single point with band energies (8 atoms, 5×5×5 k-mesh, bands at 3 k-points): 45 s on 16 vCPUs (AMD EPYC).", "HSE06 single point, 3 runs (cell with vacuum): from 1.8 min (24 atoms, 9 k-points) to 4.7 min (48 atoms, 6 k-points) on 16 vCPUs (AMD EPYC), summing to 11 min.", "Together these used 11 vCPU-hours.", "These runs were for 3 cuts of its faces together."]}}